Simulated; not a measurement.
{"formula": "TmNi2P2", "space_group": "I4/mmm", "property": "plasma frequency and Fermi velocity", "method": {"name": "r²SCAN", "program": "Our DFT code and BoltzTraP2 26.3.1", "known_error": "In our tests on 28 metals, its plasma frequencies missed the measured ones by 13% in the median and were mostly too high, most of all in the magnets Fe and FeSn, at 1.7 and 2.6 times the measured."}, "notes": ["BoltzTraP2 interpolated the bands from 264 irreducible k-points. The sums over the Fermi surface are at 300 K, without spin–orbit coupling. The plasma frequency is Drude's, unscreened. All electrons are taken to have one mean free path λ, which isn't calculated. Correlations that make electrons heavier are left out.", "The remaining notes are on the crystal's structure and ground state.", "Tm is calculated as trivalent, with its 4f electrons held in the core, so their moment and levels are left out. Its PAW file is pslibrary's, regenerated with an added f projector that was set by agreement with VASP."], "values": {"plasma_frequency_eV": 4.22, "rms_fermi_velocity_1e5_m_per_s": 5.76, "resistivity_times_mean_free_path_1e-16_ohm_m2": 16.3, "lowest_plasma_frequency_eV": 4.03, "highest_plasma_frequency_eV": 4.57, "resistivity_times_mean_free_path_along_best_axis_1e-16_ohm_m2": 13.8, "resistivity_times_mean_free_path_along_worst_axis_1e-16_ohm_m2": 17.9}, "structure": {"cell": {"a": 3.828, "c": 9.248}, "sites": [["Tm", "2a", 0, 0, 0], ["Ni", "4d", 0, 0.5, 0.25], ["P", "4e", 0, 0, 0.3773]], "relaxed_in": "r²SCAN", "starting_structure": "a calculated one from the Materials Project"}, "ground_state": {"method": "r²SCAN", "program": "our DFT code", "energy_above_hull_meV_per_atom": 0, "magnetic_order_without_4f_moments": "none"}, "notes_on_the_results": {"notes": ["The plasma frequency is 4.03 eV in the ab plane and 4.57 along c, with a root mean square of 4.22.", "The resistivity times λ is 17.9 × 10⁻¹⁶ Ω m² in the ab plane and 13.8 along c, with a harmonic mean of 16.3."]}, "run_times": {"this_property": ["Our DFT code, r²SCAN single point with band energies, 3 runs (5 atoms, 600 k-points): from 8 s (bands at 108 k-points) to 11 s (bands at 320 k-points) on 4 vCPUs (AMD EPYC), summing to 30 s.", "BoltzTraP2, band interpolation and Boltzmann transport, 2 runs (5 atoms, 3 bands): 6 s (108 irreducible k-points) and 6 s (264 irreducible k-points) on 4 vCPUs (Intel Xeon).", "Together these used 2.8 vCPU-minutes."]}}